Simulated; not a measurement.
{"material": "amorphous Hf₀.₈Zr₀.₂O₁.₇₁N₀.₁₉ on GaN", "family": "amorphous insulators on GaN and silicon carbide", "design": {"channel": "GaN", "host": "Hf", "guest": "Zr", "share": 0.2, "nitrogen": 0.1}, "what": "one periodic stack of amorphous Hf₀.₈Zr₀.₂O₁.₇₁N₀.₁₉ and GaN(0001), with two interfaces", "formula": "Ga120Hf29Zr7H18N128O69", "method": "Quenched from the melt with the learned potential PET-MAD, and partly relaxed in r²SCAN with the channel's inner planes held. The barriers use this stack's line-up, HSE06 edges for the channel, and dielectric-dependent PBE0 edges for the vibrating glass. The channel is two mirrored halves, whose backs are capped with hydrogen and face each other across a gap.", "check_against_measurements": {"summary": "Barriers for holes were compared with 18 photoemission values from three groups, mostly of simple oxides on GaN. A change of insulator within one group's values was 0.63 eV off, against 1.03 eV for predicting no change, but among the metal oxides alone it was hardly better than predicting no change. Barriers for electrons failed the same check (1.6 eV off, no better than no change), and oxynitrides, the interface's own dipole and the other properties are unchecked.", "properties": {"barrier for holes": {"bar": "missed, with an error in a change of 0.63 eV, where 0.5 was allowed and predicting no change gives 1.03", "least_change_taken_as_resolved": "0.65 eV"}}, "failed": {"barrier for electrons": "an error in a change of 1.63 eV, against a bar of 0.50 and 1.60 for predicting no change"}}, "known_limit": "Against 12 measured cases on GaN and SiC, ten of this method's conduction edges were within about 0.8 eV, as often high as low. MgO's was about 3 eV too low, and that of an oxide of Al and Ti 1.5 eV too high. So a change in the barrier for electrons between insulators was no better than predicting none.", "caveats": ["By our own rule, a cell is partly crystallised if its cations' strongest Bragg peak is over half a perfect crystal's. Glassy ones have 0.15 to 0.4 of it, and some lie between.", "The hybrid's gaps of these glasses can miss those of real films by about 2 eV either way. Silica's is 9.9 eV against a measured 8.9 (Afanas'ev and Stesmans, 2000), and MgO's barriers on GaN are 2.3 eV for holes and 0.1 for electrons, against a measured 1.2 and 2.8 (Supardan and colleagues, 2019)."], "against_photoemission": "This very pair wasn't compared. In the check's HfO₂ on GaN, the barrier for holes is 0.31 eV above the median of 2 series of measurements (whose values span 1.3 eV). Nitrogen moves the valence edge, and this design may miss by another amount.", "quench_ps": 13.8, "partly_crystallised": false, "strongest_bragg_peak_of_the_cations": 0.327, "barriers_ev": {"electrons": 1.445, "holes": 0.686}, "r2scan_gap_at_one_k_point_ev": 2.083, "largest_force_left_ev_angstrom": 0.085, "structure_from_learned_potential": {"lattice_angstrom": [[9.567, 5.524, 0.0], [-9.567, 5.524, 0.0], [0.0, 0.0, 44.501]], "sites_fractional": [["Ga", 0.9951, 0.4984, 0.6337], ["Ga", 0.1615, 0.8294, 0.6299], ["Ga", 0.9917, 0.9949, 0.6257], ["Ga", 0.1603, 0.3323, 0.6314], ["Ga", 0.3285, 0.6687, 0.6297], ["Ga", 0.3278, 0.1638, 0.6275], ["Ga", 0.4941, 0.4952, 0.6318], ["Ga", 0.6577, 0.8268, 0.6284], ["Ga", 0.4969, 0.9982, 0.629], ["Ga", 0.655, 0.3283, 0.631], ["Ga", 0.8281, 0.6633, 0.6313], ["Ga", 0.8277, 0.1686, 0.6299], ["N", 0.1596, 0.6614, 0.6161], ["N", 0.3297, 0.9972, 0.6153], ["N", 0.1603, 0.1672, 0.6154], ["N", 0.3285, 0.4991, 0.6172], ["N", 0.4943, 0.8305, 0.6148], ["N", 0.4932, 0.3324, 0.6152], ["N", 0.6598, 0.6608, 0.6158], ["N", 0.824, 0.9992, 0.6157], ["N", 0.6628, 0.1669, 0.6155], ["N", 0.8273, 0.4944, 0.6178], ["N", 0.9933, 0.8275, 0.6147], ["N", 0.9956, 0.3334, 0.617], ["Ga", 0.1653, 0.6654, 0.5723], ["Ga", 0.3329, 0.9992, 0.5717], ["Ga", 0.1663, 0.1679, 0.5715], ["Ga", 0.3332, 0.4999, 0.5727], ["Ga", 0.4991, 0.8328, 0.5714], ["Ga", 0.5, 0.3341, 0.5718], ["Ga", 0.666, 0.6653, 0.5722], ["Ga", 0.8314, 0.0002, 0.5716], ["Ga", 0.6664, 0.1671, 0.5719], ["Ga", 0.8331, 0.4992, 0.5732], ["Ga", 0.999, 0.8314, 0.5715], ["Ga", 0.9998, 0.3341, 0.5727], ["N", 0.0, 0.5, 0.5577], ["N", 0.1667, 0.8333, 0.5577], ["N", 0.0, 0.0, 0.5577], ["N", 0.1667, 0.3333, 0.5577], ["N", 0.3333, 0.6667, 0.5577], ["N", 0.3333, 0.1667, 0.5577], ["N", 0.5, 0.5, 0.5577], ["N", 0.6667, 0.8333, 0.5577], ["N", 0.5, 0.0, 0.5577], ["N", 0.6667, 0.3333, 0.5577], ["N", 0.8333, 0.6667, 0.5577], ["N", 0.8333, 0.1667, 0.5577], ["Ga", 0.0, 0.5, 0.5138], ["Ga", 0.1667, 0.8333, 0.5138], ["Ga", 0.0, 0.0, 0.5138], ["Ga", 0.1667, 0.3333, 0.5138], ["Ga", 0.3333, 0.6667, 0.5138], ["Ga", 0.3333, 0.1667, 0.5138], ["Ga", 0.5, 0.5, 0.5138], ["Ga", 0.6667, 0.8333, 0.5138], ["Ga", 0.5, 0.0, 0.5138], ["Ga", 0.6667, 0.3333, 0.5138], ["Ga", 0.8333, 0.6667, 0.5138], ["Ga", 0.8333, 0.1667, 0.5138], ["N", 0.1667, 0.6667, 0.4994], ["N", 0.3333, 1.0, 0.4994], ["N", 0.1667, 0.1667, 0.4994], ["N", 0.3333, 0.5, 0.4994], ["N", 0.5, 0.8333, 0.4994], ["N", 0.5, 0.3333, 0.4994], ["N", 0.6667, 0.6667, 0.4994], ["N", 0.8333, 1.0, 0.4994], ["N", 0.6667, 0.1667, 0.4994], ["N", 0.8333, 0.5, 0.4994], ["N", 0.0, 0.8333, 0.4994], ["N", 1.0, 0.3333, 0.4994], ["Ga", 0.1667, 0.6667, 0.4554], ["Ga", 0.3333, 1.0, 0.4554], ["Ga", 0.1667, 0.1667, 0.4554], ["Ga", 0.3333, 0.5, 0.4554], ["Ga", 0.5, 0.8333, 0.4554], ["Ga", 0.5, 0.3333, 0.4554], ["Ga", 0.6667, 0.6667, 0.4554], ["Ga", 0.8333, 1.0, 0.4554], ["Ga", 0.6667, 0.1667, 0.4554], ["Ga", 0.8333, 0.5, 0.4554], ["Ga", 0.0, 0.8333, 0.4554], ["Ga", 1.0, 0.3333, 0.4554], ["N", 0.0, 0.5, 0.441], ["N", 0.1667, 0.8333, 0.441], ["N", 0.0, 0.0, 0.441], ["N", 0.1667, 0.3333, 0.441], ["N", 0.3333, 0.6667, 0.441], ["N", 0.3333, 0.1667, 0.441], ["N", 0.5, 0.5, 0.441], ["N", 0.6667, 0.8333, 0.441], ["N", 0.5, 0.0, 0.441], ["N", 0.6667, 0.3333, 0.441], ["N", 0.8333, 0.6667, 0.441], ["N", 0.8333, 0.1667, 0.441], ["Ga", 0.0, 0.5, 0.397], ["Ga", 0.1667, 0.8333, 0.397], ["Ga", 0.0, 0.0, 0.397], ["Ga", 0.1667, 0.3333, 0.397], ["Ga", 0.3333, 0.6667, 0.397], ["Ga", 0.3333, 0.1667, 0.397], ["Ga", 0.5, 0.5, 0.397], ["Ga", 0.6667, 0.8333, 0.397], ["Ga", 0.5, 0.0, 0.397], ["Ga", 0.6667, 0.3333, 0.397], ["Ga", 0.8333, 0.6667, 0.397], ["Ga", 0.8333, 0.1667, 0.397], ["N", 0.1667, 0.6667, 0.3827], ["N", 0.3333, 1.0, 0.3827], ["N", 0.1667, 0.1667, 0.3827], ["N", 0.3333, 0.5, 0.3827], ["N", 0.5, 0.8333, 0.3827], ["N", 0.5, 0.3333, 0.3827], ["N", 0.6667, 0.6667, 0.3827], ["N", 0.8333, 1.0, 0.3827], ["N", 0.6667, 0.1667, 0.3827], ["N", 0.8333, 0.5, 0.3827], ["N", 0.0, 0.8333, 0.3827], ["N", 1.0, 0.3333, 0.3827], ["H", 0.3333, 1.0, 0.3597], ["H", 0.1667, 0.1667, 0.3597], ["H", 0.3333, 0.5, 0.3597], ["H", 0.5, 0.8333, 0.3597], ["H", 0.6667, 0.6667, 0.3597], ["H", 0.6667, 0.1667, 0.3597], ["H", 0.8333, 0.5, 0.3597], ["H", 0.0, 0.8333, 0.3597], ["H", 1.0, 0.3333, 0.3597], ["Ga", 0.0039, 0.5048, 0.0018], ["Ga", 0.1731, 0.8403, 0.9987], ["Ga", 0.0077, 0.0131, 0.0007], ["Ga", 0.1742, 0.3414, 0.0003], ["Ga", 0.3422, 0.676, 0.0045], ["Ga", 0.3397, 0.1729, 0.9995], ["Ga", 0.5083, 0.5115, 0.9992], ["Ga", 0.6711, 0.8411, 0.9982], ["Ga", 0.5079, 0.008, 0.9981], ["Ga", 0.6734, 0.3424, 0.9994], ["Ga", 0.8376, 0.6725, 0.0026], ["Ga", 0.8414, 0.1767, 0.9992], ["N", 0.1701, 0.672, 0.015], ["N", 0.3398, 0.005, 0.0137], ["N", 0.1749, 0.1748, 0.0146], ["N", 0.3403, 0.5057, 0.0148], ["N", 0.5082, 0.845, 0.0153], ["N", 0.5071, 0.3432, 0.0135], ["N", 0.6721, 0.6766, 0.015], ["N", 0.8387, 0.0086, 0.0135], ["N", 0.674, 0.1758, 0.0135], ["N", 0.8378, 0.5047, 0.0151], ["N", 0.0064, 0.8433, 0.014], ["N", 0.006, 0.3391, 0.0147], ["Ga", 0.1667, 0.6677, 0.0588], ["Ga", 0.3346, 0.0004, 0.0577], ["Ga", 0.1681, 0.1675, 0.0584], ["Ga", 0.3344, 0.4999, 0.0586], ["Ga", 0.5024, 0.8363, 0.0587], ["Ga", 0.5011, 0.3349, 0.0578], ["Ga", 0.6667, 0.6681, 0.0584], ["Ga", 0.8336, 0.0008, 0.0578], ["Ga", 0.6675, 0.1676, 0.0577], ["Ga", 0.8333, 0.4998, 0.0589], ["Ga", 0.0016, 0.8352, 0.0582], ["Ga", 0.0005, 0.3334, 0.0585], ["N", 0.0, 0.5, 0.0727], ["N", 0.1667, 0.8333, 0.0727], ["N", 0.0, 0.0, 0.0727], ["N", 0.1667, 0.3333, 0.0727], ["N", 0.3333, 0.6667, 0.0727], ["N", 0.3333, 0.1667, 0.0727], ["N", 0.5, 0.5, 0.0727], ["N", 0.6667, 0.8333, 0.0727], ["N", 0.5, 0.0, 0.0727], ["N", 0.6667, 0.3333, 0.0727], ["N", 0.8333, 0.6667, 0.0727], ["N", 0.8333, 0.1667, 0.0727], ["Ga", 0.0, 0.5, 0.1167], ["Ga", 0.1667, 0.8333, 0.1167], ["Ga", 0.0, 0.0, 0.1167], ["Ga", 0.1667, 0.3333, 0.1167], ["Ga", 0.3333, 0.6667, 0.1167], ["Ga", 0.3333, 0.1667, 0.1167], ["Ga", 0.5, 0.5, 0.1167], ["Ga", 0.6667, 0.8333, 0.1167], ["Ga", 0.5, 0.0, 0.1167], ["Ga", 0.6667, 0.3333, 0.1167], ["Ga", 0.8333, 0.6667, 0.1167], ["Ga", 0.8333, 0.1667, 0.1167], ["N", 0.1667, 0.6667, 0.1311], ["N", 0.3333, 1.0, 0.1311], ["N", 0.1667, 0.1667, 0.1311], ["N", 0.3333, 0.5, 0.1311], ["N", 0.5, 0.8333, 0.1311], ["N", 0.5, 0.3333, 0.1311], ["N", 0.6667, 0.6667, 0.1311], ["N", 0.8333, 1.0, 0.1311], ["N", 0.6667, 0.1667, 0.1311], ["N", 0.8333, 0.5, 0.1311], ["N", 0.0, 0.8333, 0.1311], ["N", 1.0, 0.3333, 0.1311], ["Ga", 0.1667, 0.6667, 0.1751], ["Ga", 0.3333, 1.0, 0.1751], ["Ga", 0.1667, 0.1667, 0.1751], ["Ga", 0.3333, 0.5, 0.1751], ["Ga", 0.5, 0.8333, 0.1751], ["Ga", 0.5, 0.3333, 0.1751], ["Ga", 0.6667, 0.6667, 0.1751], ["Ga", 0.8333, 1.0, 0.1751], ["Ga", 0.6667, 0.1667, 0.1751], ["Ga", 0.8333, 0.5, 0.1751], ["Ga", 0.0, 0.8333, 0.1751], ["Ga", 1.0, 0.3333, 0.1751], ["N", 0.0, 0.5, 0.1895], ["N", 0.1667, 0.8333, 0.1895], ["N", 0.0, 0.0, 0.1895], ["N", 0.1667, 0.3333, 0.1895], ["N", 0.3333, 0.6667, 0.1895], ["N", 0.3333, 0.1667, 0.1895], ["N", 0.5, 0.5, 0.1895], ["N", 0.6667, 0.8333, 0.1895], ["N", 0.5, 0.0, 0.1895], ["N", 0.6667, 0.3333, 0.1895], ["N", 0.8333, 0.6667, 0.1895], ["N", 0.8333, 0.1667, 0.1895], ["Ga", 0.0, 0.5, 0.2334], ["Ga", 0.1667, 0.8333, 0.2334], ["Ga", 0.0, 0.0, 0.2334], ["Ga", 0.1667, 0.3333, 0.2334], ["Ga", 0.3333, 0.6667, 0.2334], ["Ga", 0.3333, 0.1667, 0.2334], ["Ga", 0.5, 0.5, 0.2334], ["Ga", 0.6667, 0.8333, 0.2334], ["Ga", 0.5, 0.0, 0.2334], ["Ga", 0.6667, 0.3333, 0.2334], ["Ga", 0.8333, 0.6667, 0.2334], ["Ga", 0.8333, 0.1667, 0.2334], ["N", 0.1667, 0.6667, 0.2478], ["N", 0.3333, 1.0, 0.2478], ["N", 0.1667, 0.1667, 0.2478], ["N", 0.3333, 0.5, 0.2478], ["N", 0.5, 0.8333, 0.2478], ["N", 0.5, 0.3333, 0.2478], ["N", 0.6667, 0.6667, 0.2478], ["N", 0.8333, 1.0, 0.2478], ["N", 0.6667, 0.1667, 0.2478], ["N", 0.8333, 0.5, 0.2478], ["N", 0.0, 0.8333, 0.2478], ["N", 1.0, 0.3333, 0.2478], ["H", 0.3333, 1.0, 0.2708], ["H", 0.1667, 0.1667, 0.2708], ["H", 0.3333, 0.5, 0.2708], ["H", 0.5, 0.8333, 0.2708], ["H", 0.6667, 0.6667, 0.2708], ["H", 0.6667, 0.1667, 0.2708], ["H", 0.8333, 0.5, 0.2708], ["H", 0.0, 0.8333, 0.2708], ["H", 1.0, 0.3333, 0.2708], ["O", 0.6894, 0.359, 0.9561], ["Hf", 0.8894, 0.7557, 0.7485], ["Hf", 0.4916, 0.5139, 0.7639], ["O", 0.3653, 0.1778, 0.9592], ["Zr", 0.4306, 0.4162, 0.8784], ["O", 0.4869, 0.6801, 0.7207], ["Hf", 0.6906, 0.5594, 0.9283], ["N", 0.2575, 0.1176, 0.7275], ["O", 0.9718, 0.9639, 0.7656], ["O", 0.0694, 0.3156, 0.7527], ["O", 0.5168, 0.5761, 0.8445], ["O", 0.9305, 0.5942, 0.7353], ["O", 0.5543, 0.5978, 0.9022], ["Hf", 0.6431, 0.1674, 0.7002], ["Zr", 0.1569, 0.5179, 0.8766], ["O", 0.5455, 0.3652, 0.9071], ["O", 0.5269, 0.9922, 0.6693], ["O", 0.0218, 0.0279, 0.9573], ["Hf", 0.5081, 0.1893, 0.933], ["O", 0.5802, 0.2923, 0.7263], ["O", 0.7063, 0.2875, 0.7867], ["Zr", 0.7466, 0.4188, 0.7516], ["N", 0.2918, 0.4682, 0.7949], ["Hf", 0.4959, 0.6947, 0.9326], ["O", 0.8416, 0.8722, 0.8328], ["N", 0.4785, 0.479, 0.6755], ["O", 0.3505, 0.3921, 0.7296], ["O", 0.8005, 0.6436, 0.6719], ["O", 0.1707, 0.1519, 0.7939], ["Hf", 0.8558, 0.3618, 0.9285], ["O", 0.0039, 0.4991, 0.6759], ["O", 0.4044, 0.061, 0.8977], ["Hf", 0.0254, 0.9315, 0.8089], ["O", 0.6913, 0.1912, 0.908], ["N", 0.0616, 0.9006, 0.895], ["O", 0.996, 0.2924, 0.8245], ["O", 0.8196, 0.3107, 0.7239], ["Zr", 0.0736, 0.2079, 0.9273], ["O", 0.5816, 0.6799, 0.7921], ["Hf", 0.2385, 0.0661, 0.875], ["O", 0.2386, 0.2224, 0.9006], ["N", 0.1514, 0.828, 0.6714], ["Hf", 0.4641, 0.8516, 0.7041], ["O", 0.2478, 0.4073, 0.8616], ["O", 0.3566, 0.0174, 0.8436], ["O", 0.7334, 0.4711, 0.8268], ["O", 0.5351, 0.5517, 0.9579], ["O", 0.1264, 0.6755, 0.8984], ["O", 0.3021, 0.1518, 0.6691], ["Hf", 0.2978, 0.9723, 0.7495], ["O", 0.829, 0.1757, 0.6734], ["Zr", 0.999, 0.3291, 0.7067], ["Hf", 0.8529, 0.3661, 0.8216], ["Hf", 0.8174, 0.9891, 0.6929], ["O", 0.0783, 0.8485, 0.7256], ["Zr", 0.5292, 0.0188, 0.8679], ["O", 0.8572, 0.1967, 0.956], ["O", 0.87, 0.7212, 0.7925], ["O", 0.5456, 0.0475, 0.9568], ["O", 0.8468, 0.5255, 0.9092], ["O", 0.5623, 0.8957, 0.8995], ["O", 0.4781, 0.8702, 0.8345], ["O", 0.0096, 0.5013, 0.9591], ["Hf", 0.6627, 0.6528, 0.6971], ["O", 0.6677, 0.9938, 0.717], ["O", 0.2796, 0.7924, 0.727], ["O", 0.9666, 0.4928, 0.8568], ["Hf", 0.4283, 0.288, 0.701], ["Hf", 0.0938, 0.6765, 0.7042], ["Zr", 0.3299, 0.5193, 0.6959], ["Hf", 0.4196, 0.6616, 0.8192], ["Hf", 0.7012, 0.0214, 0.9317], ["O", 0.6589, 0.817, 0.6705], ["O", 0.521, 0.3775, 0.7846], ["Hf", 0.1705, 0.291, 0.8235], ["O", 0.4002, 0.2718, 0.8461], ["N", 0.6514, 0.8548, 0.9569], ["Hf", 0.8849, 0.8985, 0.879], ["O", 0.4201, 0.0621, 0.786], ["O", 0.342, 0.6876, 0.6724], ["O", 0.8788, 0.0502, 0.9044], ["O", 0.8434, 0.6691, 0.9614], ["O", 0.9773, 0.9842, 0.667], ["N", 0.6784, 0.5741, 0.7395], ["O", 0.9795, 0.4875, 0.788], ["Hf", 0.5199, 0.2281, 0.8128], ["O", 0.1574, 0.3569, 0.674], ["O", 0.3061, 0.7183, 0.7861], ["Hf", 0.1562, 0.5167, 0.7712], ["Hf", 0.1163, 0.1585, 0.7508], ["O", 0.1696, 0.3317, 0.9593], ["Hf", 0.1799, 0.6633, 0.941], ["Hf", 0.9712, 0.664, 0.8728], ["O", 0.8021, 0.6822, 0.8663], ["Hf", 0.9976, 0.8488, 0.9403], ["O", 0.093, 0.0737, 0.8468], ["O", 0.5963, 0.279, 0.6707], ["O", 0.0848, 0.8029, 0.8386], ["O", 0.2437, 0.6528, 0.8417], ["O", 0.9941, 0.136, 0.7135], ["O", 0.3486, 0.6846, 0.9629], ["Hf", 0.7147, 0.643, 0.8249], ["O", 0.3033, 0.6038, 0.9093], ["O", 0.8148, 0.8363, 0.7175], ["N", 0.157, 0.8208, 0.9564], ["O", 0.6509, 0.1896, 0.8416], ["Hf", 0.1335, 0.9833, 0.6898], ["O", 0.1603, 0.877, 0.7852], ["O", 0.0195, 0.3544, 0.9071], ["Hf", 0.2709, 0.8369, 0.8181], ["O", 0.4652, 0.0318, 0.7214], ["O", 0.8079, 0.774, 0.9166], ["O", 0.1591, 0.528, 0.7227]]}, "structure_after_r2scan": {"lattice_angstrom": [[9.567, 5.524, 0.0], [-9.567, 5.524, 0.0], [0.0, 0.0, 44.501]], "sites_fractional": [["Ga", 0.9967, 0.4966, 0.6338], ["Ga", 0.1636, 0.8277, 0.6303], ["Ga", 0.9936, 0.9933, 0.6257], ["Ga", 0.162, 0.3307, 0.6317], ["Ga", 0.3303, 0.6669, 0.6304], ["Ga", 0.3292, 0.1618, 0.6278], ["Ga", 0.4952, 0.4927, 0.6323], ["Ga", 0.6591, 0.8249, 0.6286], ["Ga", 0.4986, 0.9963, 0.6299], ["Ga", 0.6559, 0.3255, 0.6317], ["Ga", 0.8303, 0.6613, 0.631], ["Ga", 0.8295, 0.1669, 0.6303], ["N", 0.1617, 0.6598, 0.6164], ["N", 0.332, 0.996, 0.6155], ["N", 0.1621, 0.1658, 0.6155], ["N", 0.33, 0.4976, 0.6174], ["N", 0.4956, 0.8289, 0.6152], ["N", 0.4949, 0.3301, 0.6155], ["N", 0.6614, 0.6591, 0.616], ["N", 0.8255, 0.9975, 0.6158], ["N", 0.6641, 0.1648, 0.6159], ["N", 0.8283, 0.4916, 0.6179], ["N", 0.9953, 0.826, 0.6146], ["N", 0.9971, 0.3316, 0.6171], ["Ga", 0.1656, 0.6652, 0.5726], ["Ga", 0.3333, 0.999, 0.5719], ["Ga", 0.1667, 0.168, 0.5717], ["Ga", 0.3334, 0.4999, 0.5729], ["Ga", 0.4991, 0.8327, 0.5717], ["Ga", 0.5003, 0.3339, 0.572], ["Ga", 0.666, 0.665, 0.5723], ["Ga", 0.8315, 0.0001, 0.5717], ["Ga", 0.6664, 0.1669, 0.5723], ["Ga", 0.8331, 0.4986, 0.5733], ["Ga", 0.9993, 0.8311, 0.5715], ["Ga", 0.0, 0.334, 0.5728], ["N", 0.0, 0.5, 0.5577], ["N", 0.1667, 0.8333, 0.5577], ["N", 0.0, 0.0, 0.5577], ["N", 0.1667, 0.3333, 0.5577], ["N", 0.3333, 0.6667, 0.5577], ["N", 0.3333, 0.1667, 0.5577], ["N", 0.5, 0.5, 0.5577], ["N", 0.6667, 0.8333, 0.5577], ["N", 0.5, 0.0, 0.5577], ["N", 0.6667, 0.3333, 0.5577], ["N", 0.8333, 0.6667, 0.5577], ["N", 0.8333, 0.1667, 0.5577], ["Ga", 0.0, 0.5, 0.5138], ["Ga", 0.1667, 0.8333, 0.5138], ["Ga", 0.0, 0.0, 0.5138], ["Ga", 0.1667, 0.3333, 0.5138], ["Ga", 0.3333, 0.6667, 0.5138], ["Ga", 0.3333, 0.1667, 0.5138], ["Ga", 0.5, 0.5, 0.5138], ["Ga", 0.6667, 0.8333, 0.5138], ["Ga", 0.5, 0.0, 0.5138], ["Ga", 0.6667, 0.3333, 0.5138], ["Ga", 0.8333, 0.6667, 0.5138], ["Ga", 0.8333, 0.1667, 0.5138], ["N", 0.1667, 0.6667, 0.4994], ["N", 0.3333, 1.0, 0.4994], ["N", 0.1667, 0.1667, 0.4994], ["N", 0.3333, 0.5, 0.4994], ["N", 0.5, 0.8333, 0.4994], ["N", 0.5, 0.3333, 0.4994], ["N", 0.6667, 0.6667, 0.4994], ["N", 0.8333, 1.0, 0.4994], ["N", 0.6667, 0.1667, 0.4994], ["N", 0.8333, 0.5, 0.4994], ["N", 0.0, 0.8333, 0.4994], ["N", 1.0, 0.3333, 0.4994], ["Ga", 0.1667, 0.6667, 0.4554], ["Ga", 0.3333, 1.0, 0.4554], ["Ga", 0.1667, 0.1667, 0.4554], ["Ga", 0.3333, 0.5, 0.4554], ["Ga", 0.5, 0.8333, 0.4554], ["Ga", 0.5, 0.3333, 0.4554], ["Ga", 0.6667, 0.6667, 0.4554], ["Ga", 0.8333, 1.0, 0.4554], ["Ga", 0.6667, 0.1667, 0.4554], ["Ga", 0.8333, 0.5, 0.4554], ["Ga", 0.0, 0.8333, 0.4554], ["Ga", 1.0, 0.3333, 0.4554], ["N", 0.0, 0.5, 0.441], ["N", 0.1667, 0.8333, 0.441], ["N", 0.0, 0.0, 0.441], ["N", 0.1667, 0.3333, 0.441], ["N", 0.3333, 0.6667, 0.441], ["N", 0.3333, 0.1667, 0.441], ["N", 0.5, 0.5, 0.441], ["N", 0.6667, 0.8333, 0.441], ["N", 0.5, 0.0, 0.441], ["N", 0.6667, 0.3333, 0.441], ["N", 0.8333, 0.6667, 0.441], ["N", 0.8333, 0.1667, 0.441], ["Ga", 0.0, 0.5, 0.397], ["Ga", 0.1667, 0.8333, 0.397], ["Ga", 0.0, 0.0, 0.397], ["Ga", 0.1667, 0.3333, 0.397], ["Ga", 0.3333, 0.6667, 0.397], ["Ga", 0.3333, 0.1667, 0.397], ["Ga", 0.5, 0.5, 0.397], ["Ga", 0.6667, 0.8333, 0.397], ["Ga", 0.5, 0.0, 0.397], ["Ga", 0.6667, 0.3333, 0.397], ["Ga", 0.8333, 0.6667, 0.397], ["Ga", 0.8333, 0.1667, 0.397], ["N", 0.1667, 0.6667, 0.3827], ["N", 0.3333, 1.0, 0.3827], ["N", 0.1667, 0.1667, 0.3827], ["N", 0.3333, 0.5, 0.3827], ["N", 0.5, 0.8333, 0.3827], ["N", 0.5, 0.3333, 0.3827], ["N", 0.6667, 0.6667, 0.3827], ["N", 0.8333, 1.0, 0.3827], ["N", 0.6667, 0.1667, 0.3827], ["N", 0.8333, 0.5, 0.3827], ["N", 0.0, 0.8333, 0.3827], ["N", 1.0, 0.3333, 0.3827], ["H", 0.3333, 1.0, 0.3597], ["H", 0.1667, 0.1667, 0.3597], ["H", 0.3333, 0.5, 0.3597], ["H", 0.5, 0.8333, 0.3597], ["H", 0.6667, 0.6667, 0.3597], ["H", 0.6667, 0.1667, 0.3597], ["H", 0.8333, 0.5, 0.3597], ["H", 0.0, 0.8333, 0.3597], ["H", 1.0, 0.3333, 0.3597], ["Ga", 0.0031, 0.5023, 0.0012], ["Ga", 0.1722, 0.8374, 0.9984], ["Ga", 0.0057, 0.0091, 0.0013], ["Ga", 0.1725, 0.3372, 1.0], ["Ga", 0.3391, 0.6724, 0.0037], ["Ga", 0.3387, 0.1703, 0.9996], ["Ga", 0.5067, 0.5084, 0.9993], ["Ga", 0.6687, 0.8375, 0.9983], ["Ga", 0.5063, 0.005, 0.9984], ["Ga", 0.6721, 0.3386, 0.9994], ["Ga", 0.8354, 0.6681, 0.0025], ["Ga", 0.8389, 0.1731, 0.9994], ["N", 0.1684, 0.6693, 0.015], ["N", 0.3385, 0.0024, 0.0138], ["N", 0.1736, 0.1715, 0.0148], ["N", 0.3383, 0.5028, 0.0146], ["N", 0.5052, 0.8409, 0.0152], ["N", 0.5064, 0.3406, 0.0136], ["N", 0.671, 0.6735, 0.015], ["N", 0.8369, 0.0056, 0.0138], ["N", 0.6723, 0.1726, 0.0139], ["N", 0.8371, 0.5014, 0.0151], ["N", 0.0047, 0.8395, 0.014], ["N", 0.0051, 0.3367, 0.0144], ["Ga", 0.1664, 0.6674, 0.0586], ["Ga", 0.3343, 0.9999, 0.0576], ["Ga", 0.168, 0.1674, 0.0584], ["Ga", 0.3341, 0.4996, 0.0584], ["Ga", 0.5016, 0.8356, 0.0585], ["Ga", 0.5011, 0.3346, 0.0577], ["Ga", 0.6666, 0.6679, 0.0584], ["Ga", 0.8331, 0.0004, 0.0578], ["Ga", 0.6672, 0.1672, 0.0578], ["Ga", 0.8333, 0.4994, 0.0587], ["Ga", 0.0012, 0.8345, 0.0581], ["Ga", 0.0005, 0.3333, 0.0582], ["N", 0.0, 0.5, 0.0727], ["N", 0.1667, 0.8333, 0.0727], ["N", 0.0, 0.0, 0.0727], ["N", 0.1667, 0.3333, 0.0727], ["N", 0.3333, 0.6667, 0.0727], ["N", 0.3333, 0.1667, 0.0727], ["N", 0.5, 0.5, 0.0727], ["N", 0.6667, 0.8333, 0.0727], ["N", 0.5, 0.0, 0.0727], ["N", 0.6667, 0.3333, 0.0727], ["N", 0.8333, 0.6667, 0.0727], ["N", 0.8333, 0.1667, 0.0727], ["Ga", 0.0, 0.5, 0.1167], ["Ga", 0.1667, 0.8333, 0.1167], ["Ga", 0.0, 0.0, 0.1167], ["Ga", 0.1667, 0.3333, 0.1167], ["Ga", 0.3333, 0.6667, 0.1167], ["Ga", 0.3333, 0.1667, 0.1167], ["Ga", 0.5, 0.5, 0.1167], ["Ga", 0.6667, 0.8333, 0.1167], ["Ga", 0.5, 0.0, 0.1167], ["Ga", 0.6667, 0.3333, 0.1167], ["Ga", 0.8333, 0.6667, 0.1167], ["Ga", 0.8333, 0.1667, 0.1167], ["N", 0.1667, 0.6667, 0.1311], ["N", 0.3333, 1.0, 0.1311], ["N", 0.1667, 0.1667, 0.1311], ["N", 0.3333, 0.5, 0.1311], ["N", 0.5, 0.8333, 0.1311], ["N", 0.5, 0.3333, 0.1311], ["N", 0.6667, 0.6667, 0.1311], ["N", 0.8333, 1.0, 0.1311], ["N", 0.6667, 0.1667, 0.1311], ["N", 0.8333, 0.5, 0.1311], ["N", 0.0, 0.8333, 0.1311], ["N", 1.0, 0.3333, 0.1311], ["Ga", 0.1667, 0.6667, 0.1751], ["Ga", 0.3333, 1.0, 0.1751], ["Ga", 0.1667, 0.1667, 0.1751], ["Ga", 0.3333, 0.5, 0.1751], ["Ga", 0.5, 0.8333, 0.1751], ["Ga", 0.5, 0.3333, 0.1751], ["Ga", 0.6667, 0.6667, 0.1751], ["Ga", 0.8333, 1.0, 0.1751], ["Ga", 0.6667, 0.1667, 0.1751], ["Ga", 0.8333, 0.5, 0.1751], ["Ga", 0.0, 0.8333, 0.1751], ["Ga", 1.0, 0.3333, 0.1751], ["N", 0.0, 0.5, 0.1895], ["N", 0.1667, 0.8333, 0.1895], ["N", 0.0, 0.0, 0.1895], ["N", 0.1667, 0.3333, 0.1895], ["N", 0.3333, 0.6667, 0.1895], ["N", 0.3333, 0.1667, 0.1895], ["N", 0.5, 0.5, 0.1895], ["N", 0.6667, 0.8333, 0.1895], ["N", 0.5, 0.0, 0.1895], ["N", 0.6667, 0.3333, 0.1895], ["N", 0.8333, 0.6667, 0.1895], ["N", 0.8333, 0.1667, 0.1895], ["Ga", 0.0, 0.5, 0.2334], ["Ga", 0.1667, 0.8333, 0.2334], ["Ga", 0.0, 0.0, 0.2334], ["Ga", 0.1667, 0.3333, 0.2334], ["Ga", 0.3333, 0.6667, 0.2334], ["Ga", 0.3333, 0.1667, 0.2334], ["Ga", 0.5, 0.5, 0.2334], ["Ga", 0.6667, 0.8333, 0.2334], ["Ga", 0.5, 0.0, 0.2334], ["Ga", 0.6667, 0.3333, 0.2334], ["Ga", 0.8333, 0.6667, 0.2334], ["Ga", 0.8333, 0.1667, 0.2334], ["N", 0.1667, 0.6667, 0.2478], ["N", 0.3333, 1.0, 0.2478], ["N", 0.1667, 0.1667, 0.2478], ["N", 0.3333, 0.5, 0.2478], ["N", 0.5, 0.8333, 0.2478], ["N", 0.5, 0.3333, 0.2478], ["N", 0.6667, 0.6667, 0.2478], ["N", 0.8333, 1.0, 0.2478], ["N", 0.6667, 0.1667, 0.2478], ["N", 0.8333, 0.5, 0.2478], ["N", 0.0, 0.8333, 0.2478], ["N", 1.0, 0.3333, 0.2478], ["H", 0.3333, 1.0, 0.2708], ["H", 0.1667, 0.1667, 0.2708], ["H", 0.3333, 0.5, 0.2708], ["H", 0.5, 0.8333, 0.2708], ["H", 0.6667, 0.6667, 0.2708], ["H", 0.6667, 0.1667, 0.2708], ["H", 0.8333, 0.5, 0.2708], ["H", 0.0, 0.8333, 0.2708], ["H", 1.0, 0.3333, 0.2708], ["O", 0.687, 0.3494, 0.9565], ["Hf", 0.8938, 0.7522, 0.7478], ["Hf", 0.4996, 0.5184, 0.7643], ["O", 0.364, 0.1727, 0.9594], ["Zr", 0.4287, 0.407, 0.8786], ["O", 0.4901, 0.6738, 0.7215], ["Hf", 0.6842, 0.5517, 0.9284], ["N", 0.261, 0.1126, 0.7272], ["O", 0.9772, 0.9575, 0.7656], ["O", 0.0701, 0.3087, 0.7518], ["O", 0.5168, 0.5649, 0.844], ["O", 0.9372, 0.5905, 0.7357], ["O", 0.5436, 0.5874, 0.9027], ["Hf", 0.645, 0.1623, 0.7015], ["Zr", 0.1491, 0.4995, 0.8781], ["O", 0.5408, 0.3564, 0.9074], ["O", 0.5272, 0.988, 0.6702], ["O", 0.0156, 0.0174, 0.9584], ["Hf", 0.5062, 0.1818, 0.9334], ["O", 0.5823, 0.2873, 0.7278], ["O", 0.7085, 0.2912, 0.7877], ["Zr", 0.7534, 0.4194, 0.7518], ["N", 0.2929, 0.4567, 0.7942], ["Hf", 0.4887, 0.6885, 0.9327], ["O", 0.8416, 0.8581, 0.8321], ["N", 0.4807, 0.4748, 0.6759], ["O", 0.3552, 0.3869, 0.7305], ["O", 0.8053, 0.6413, 0.6716], ["O", 0.1805, 0.1451, 0.7928], ["Hf", 0.8537, 0.3506, 0.9282], ["O", 0.0079, 0.4964, 0.6759], ["O", 0.4009, 0.0527, 0.898], ["Hf", 0.0261, 0.9196, 0.8088], ["O", 0.6881, 0.1827, 0.9082], ["N", 0.0626, 0.9154, 0.8974], ["O", 0.9894, 0.259, 0.8209], ["O", 0.8228, 0.3061, 0.7246], ["Zr", 0.0736, 0.1921, 0.927], ["O", 0.5775, 0.6817, 0.7921], ["Hf", 0.2371, 0.0599, 0.8756], ["O", 0.2434, 0.2224, 0.9], ["N", 0.1565, 0.8261, 0.6718], ["Hf", 0.4685, 0.8465, 0.705], ["O", 0.2461, 0.3979, 0.8606], ["O", 0.3396, 0.9913, 0.8443], ["O", 0.7808, 0.4883, 0.8324], ["O", 0.5308, 0.5458, 0.9583], ["O", 0.0942, 0.6449, 0.8967], ["O", 0.3029, 0.1487, 0.6692], ["Hf", 0.2991, 0.9677, 0.75], ["O", 0.8311, 0.1718, 0.6736], ["Zr", 0.0007, 0.323, 0.7068], ["Hf", 0.857, 0.3397, 0.8209], ["Hf", 0.8202, 0.9847, 0.6929], ["O", 0.0848, 0.8448, 0.7258], ["Zr", 0.518, 0.0047, 0.8679], ["O", 0.8492, 0.1883, 0.9567], ["O", 0.8657, 0.7095, 0.791], ["O", 0.5411, 0.0402, 0.9572], ["O", 0.8271, 0.5035, 0.9082], ["O", 0.5542, 0.886, 0.9005], ["O", 0.4606, 0.8465, 0.837], ["O", 0.0071, 0.4978, 0.9586], ["Hf", 0.6656, 0.6479, 0.6964], ["O", 0.672, 0.99, 0.7173], ["O", 0.2838, 0.785, 0.7277], ["O", 0.9501, 0.4347, 0.8598], ["Hf", 0.4319, 0.2823, 0.7016], ["Hf", 0.1001, 0.6729, 0.7044], ["Zr", 0.3318, 0.513, 0.6967], ["Hf", 0.4138, 0.6467, 0.8201], ["Hf", 0.6986, 0.0133, 0.9315], ["O", 0.6592, 0.8132, 0.6706], ["O", 0.5617, 0.4181, 0.7912], ["Hf", 0.1717, 0.2752, 0.8234], ["O", 0.4022, 0.2628, 0.8458], ["N", 0.6473, 0.8468, 0.957], ["Hf", 0.881, 0.8855, 0.8795], ["O", 0.4215, 0.0857, 0.7836], ["O", 0.3447, 0.6818, 0.6731], ["O", 0.8722, 0.0381, 0.9048], ["O", 0.8384, 0.6583, 0.9614], ["O", 0.979, 0.9792, 0.6667], ["N", 0.683, 0.57, 0.7385], ["O", 0.9841, 0.4754, 0.7894], ["Hf", 0.5225, 0.2287, 0.8127], ["O", 0.1604, 0.3528, 0.6741], ["O", 0.3022, 0.7069, 0.7871], ["Hf", 0.1593, 0.5086, 0.7712], ["Hf", 0.1208, 0.1545, 0.7509], ["O", 0.1673, 0.3171, 0.9592], ["Hf", 0.1722, 0.6597, 0.9387], ["Hf", 0.9257, 0.6031, 0.8678], ["O", 0.7866, 0.6695, 0.8669], ["Hf", 0.9933, 0.8416, 0.9405], ["O", 0.0973, 0.0657, 0.8452], ["O", 0.5976, 0.2736, 0.6715], ["O", 0.0617, 0.7719, 0.8396], ["O", 0.2229, 0.622, 0.8409], ["O", 0.9965, 0.1285, 0.7134], ["O", 0.337, 0.6733, 0.9623], ["Hf", 0.7131, 0.6328, 0.824], ["O", 0.3003, 0.6094, 0.9083], ["O", 0.8181, 0.8324, 0.7171], ["N", 0.155, 0.8163, 0.9561], ["O", 0.6405, 0.174, 0.8405], ["Hf", 0.1359, 0.9803, 0.6898], ["O", 0.1655, 0.868, 0.7869], ["O", 0.0205, 0.338, 0.9091], ["Hf", 0.2487, 0.8045, 0.8213], ["O", 0.4698, 0.0255, 0.7232], ["O", 0.8042, 0.7638, 0.9167], ["O", 0.1617, 0.5216, 0.7225]]}, "definitions": "The barrier for holes is the channel's valence edge less the insulator's, and that for electrons is the insulator's conduction edge less the channel's. By our own rule, the glass's valence edge passes over one filled level for every 20 anions, which in oxides usually puts it 0.2 to 0.7 eV under the highest, and with nitrogen can put it further. Its conduction edge passes over up to as many empty levels that are spread over fewer than ten atoms.", "run_times": ["r²SCAN and HSE06 on the channel's crystal (4 atoms): 11 s on 16 vCPUs (Intel Xeon).", "melt, quench and vibrations of the glass with PET-MAD, 6 runs (102 atoms): 1,364 to 1,924 s each on 4 vCPUs (AMD EPYC, Intel Xeon).", "r²SCAN relaxation of the glass in the DFT code, 6 runs (102 atoms): 224 to 670 s each on 16 vCPUs (Intel Xeon).", "levels of the glass in the DFT code, once with HSE06 and twice with dielectric-dependent PBE0, 6 runs (102 atoms): 634 to 1,462 s each on 16 vCPUs (Intel Xeon).", "melt and quench of the insulator on the channel with PET-MAD, 10 runs (281 atoms): 1,383 to 2,336 s each on 16 vCPUs (AMD EPYC, Intel Xeon).", "r²SCAN relaxation of the stack in the DFT code, 10 runs (371 atoms): 406 to 1,222 s each on 16 vCPUs (Intel Xeon)."]}